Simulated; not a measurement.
{"formula": "Nb2NiRuSn2", "space_group": "I-42d", "property": "point defect", "of": {"defect": "Ga on Sn's site"}, "method": {"name": "r²SCAN supercell at one k-point, searched from several starting structures in PBEsol, corrected for its size, and set against HSE06's band edges", "program": "VASP 6.6.1, with our DFT code for the band edges and the permittivity, and pydefect 0.10.1 for the correction", "known_error": "Twenty-four acceptors' levels were 0.26 eV from measured ones on average, and mostly too deep; formation energies were 0.5 eV off for Schottky and Frenkel pairs, nearly all in halides, and a like calculation of neutral oxygen vacancies was 0.8 eV off."}, "notes": ["Charges from +1 to −1 were calculated, in a supercell of 60 atoms whose images lie 11.4 Å apart. There, at one mean-value k-point, away from Γ, VASP relaxed eight defect structures with PBEsol, and then, with r²SCAN, the best at each charge that the defect held. A relaxation stops, often at its first step in the second functional, once it is predicted to gain under 4 meV more in the first or 8 meV in the second, and that gain is counted. One that runs out of steps may have up to 50 meV left. The size correction (after Kumagai and Oba) uses a static permittivity of 35 to 36 by axis.", "This method can miss carriers that trap themselves on low-spin Co in its oxides, so it may miss one on Ni and Ru here, and a shallow level may in truth be deep.", "Only the nearest neighbours are listed, so longer bonds may be left out.", "The remaining notes are on the crystal's structure and ground state.", "In an intermetallic compound, boride, carbide or silicide of a transition metal, the gap in r²SCAN can be too wide as well as too narrow."], "structure": {"cell": {"a": 6.085, "c": 12.134}, "sites": [["Nb", "8d", 0.2532, 0.25, 0.125], ["Ni", "4a", 0, 0, 0], ["Ru", "4b", 0, 0, 0.5], ["Sn", "8d", 0.7626, 0.25, 0.125]], "relaxed_in": "r²SCAN", "starting_structure": "a calculated one from the Open Quantum Materials Database"}, "values": {"host_band_gap_eV": 0.57, "stable_charges": [0, -1], "transition_levels": [{"charges": "0/-1", "above_valence_band_eV": 0.01, "below_conduction_band_eV": 0.56, "kind": "shallow acceptor"}], "formation_energy_with_fermi_level_at_valence_band_top_eV": {"0": 1.23, "-1": 1.23}, "formation_energy_with_fermi_level_in_mid_gap_eV": 0.95, "growth_for_these_energies": {"favours_the_defect": "most", "chemical_potentials_from_elements_at_0_K_eV": {"Ga": -0.56, "Sn": -0.1}, "in_equilibrium_with": ["solid Nb₄Ni₅Sn₅ from OQMD", "solid Nb₃Ga₂ from the Materials Project", "solid Nb₂NiGa₃ from Alexandria", "solid Ru₂NbGa from the Materials Project"]}}, "ground_state": {"method": "r²SCAN", "program": "our DFT code", "energy_above_hull_meV_per_atom": 0, "magnetic_order": "none"}, "notes_on_the_results": {"notes": ["Aligned by the mean electrostatic potential, HSE06's valence-band top lies 0.32 eV below r²SCAN's, and its conduction-band bottom 0.10 eV below r²SCAN's, whose gap is 0.34 eV with the supercell's settings. These values leave out spin–orbit coupling, which hardly changes the ground state's gap. Unless it is said below, a deep level stays put while those edges move, so its depth changes by that edge's shift.", "The level (0/−1) is shallow: no deeper state of its hole was found by a search that began in PBEsol, and a hydrogen-like model with a calculated band mass of 0.48 free-electron masses binds it by under 0.01 eV.", "At a charge of −1, it has 2 Ni at 2.56 Å, 2 Ru at 2.62 Å and 6 Nb at 2.93 to 3.03 Å, where Sn had 2 Ni at 2.59 Å, 2 Ru at 2.68 Å and 6 Nb at 2.99 to 3.10 Å."]}, "run_times": {"this_property": ["Our DFT code, r²SCAN single point (12 atoms, 75 k-points): 10 s on 4 vCPUs (AMD EPYC).", "Our DFT code, HSE06 single point with band energies (12 atoms, 75 k-points, bands at 5 k-points): 2.4 min on 16 vCPUs (AMD EPYC).", "Our DFT code, r²SCAN single point with band energies (12 atoms, 75 k-points, bands at 4 k-points): 8 s on 4 vCPUs (AMD EPYC).", "Our DFT code, r²SCAN DFPT Γ-point phonons, permittivity and Born charges with their ground state (12 atoms, 200 k-points, further k-points of its own for the field's response): 2.6 min on 16 vCPUs (AMD EPYC).", "pydefect, finite-size charge corrections, 7 runs: 2 s each on 4 vCPUs (AMD EPYC), summing to 14 s.", "Its runs, timed or not, include those on the perfect crystal, and any on an element, but not those behind its hull of competing phases."]}}